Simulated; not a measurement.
{"property": "adsorption energy", "adsorbate": "PH3", "adsorbate_name": "phosphine", "adsorbate_formula": "H3P", "surface": "dried amorphous SiO₂, with strained, exposed Si and 1.4 free OH per nm²", "series": ["Adsorption of the hydrides of Si, P, S and Cl on dried amorphous SiO₂, with strained, exposed Si and 1.4 free OH per nm², changing the element", "Adsorption of the hydrides of group 15 on dried amorphous SiO₂, with strained, exposed Si and 1.4 free OH per nm², changing the element", "Adsorption of PH3 on amorphous SiO₂, changing how the surface is ended"], "definition": "The energy of the slab with one adsorbate, less those of the relaxed clean slab and the free adsorbate, so that a negative one means binding. It has no zero-point, thermal or spin–orbit term.", "method": "Plane-wave PAW DFT, with a dipole correction and Gaussian smearing of 0.01 eV, extrapolated to none. r²SCAN+rVV10 relaxed the slabs at a cutoff of 570 eV with the Γ point. rev-vdW-DF2, RPBE-D3, HSE06-D3 and ωB97M-V are self-consistent single points on those structures, at 510 eV (570 for ωB97M-V). D3 is the dftd3 library's, with zero damping for RPBE and Becke–Johnson damping for HSE06. The free adsorbate is in a box, at Γ. The DFT code's cutoffs are the middle of a smooth edge, and its single points have its search for lower electronic states. The slab's runs have no spin, and that with the adsorbate was tested for a magnetic state.", "slab": "The slab was cut from a glass that the learned potential PET-MAD-S 1.6 quenched from the melt, and that r²SCAN+rVV10 relaxed to zero stress. Its lower part is held, and the cut bonds there are capped with H or OH. That potential chose which silanols to condense, and annealed the top, and r²SCAN+rVV10 then chose among several forms. Its cell has 58 O, 29 Si and 8 H, and one adsorbate on one side, which is 0.69 per nm².", "search": "The learned potential PET-MAD with D3 proposed poses from 80 starts and 48 further moves. DFT took a few steps in 10 trials, and went on to relax 5. The search was for the whole molecule, and didn't look for its reactions, whose products may lie much lower. Starts were put in contact, so a barrier may lie between the gas and a structure here.", "known_errors": "Against 14 measured energies of small molecules on hydroxylated silica, r²SCAN+rVV10 failed our check. It missed them by 0.51 eV on average (95% of their mean), mostly binding too strongly, and changes between like cases by 0.30 eV (326%). The other methods' errors in the energies were 83% in rev-vdW-DF2, 78% in RPBE-D3, 101% in HSE06-D3 and 93% in ωB97M-V. All but one of those cases set a powder against the best site of a small patch of glass, which has deep hollows and strained Si. They leave out additions across a Si–O bond, by a rule made after the first results. On quartz, the one crystal, r²SCAN+rVV10's error was 5%. None of those adsorbates had P. In 76 adsorptions of molecules on silicon and, less often, its oxide and nitride, mostly weak ones, the mean differences from our values corrected to CCSD(T) were 8% (0.05 eV) for r²SCAN+rVV10, 10% for rev-vdW-DF2, 12% for ωB97M-V, 15% for RPBE-D3 and 17% for HSE06-D3. In 70 random cases, two searches that were at least as thorough as this one differed by over 0.05 eV in five (by up to 1.2 eV, or about 50%), and in a sixth only one of them found a minimum with the molecule whole. So a lower structure is missed in a few per cent or more. In 25 cases, 1.3 to 2 times the area moved the energy by 0.02 eV on average (1%), and 0.19 at most. In 27 cases on nine crystalline faces, a slab half as thick again moved it by 0.01 eV on average (1%) and 0.08 at most, but on rutile TiO₂(110) the thickness moved it by up to 0.3 eV (12%). ", "notes": ["This is one patch of 1.5 nm² of one glass, whose sites differ from each other and from other patches'. It has strained small rings, and hollows about 5 Å deep. Its two silanols are a vicinal pair, with no hydrogen bond. One top Si is strongly flattened, and may be unusually reactive.", "The energies here count from a higher, metastable form."], "in_r²SCAN+rVV10": {"geometry": {"about": "A bond here is a distance within 0.4 Å of the sum of two covalent radii, or 0.3 Å with H.", "binding": "Its P is bonded to 1 Si of the surface.", "bonds_to_the_surface": {"adsorbate P (which had bonds to 3 H) to surface Si (which had bonds to 4 O)": {"ang": [2.36], "bond_index_ICOBI": [0.59]}}, "height_of_its_lowest_P_over_the_outermost_O_ang": 0.75, "its_most_changed_bonds_free_and_adsorbed_ang": {"P–H": [[1.419, 1.403], [1.419, 1.405], [1.419, 1.408]]}, "angles_free_and_adsorbed_deg": {"at its bonded P": [[92.8, 92.8, 92.8], [101.1, 101.4, 102.3]]}, "largest_move_in_the_slab_but_for_H_ang": {"O": 0.32}, "shortest_distance_to_its_periodic_images_ang": 10.06}, "parts_of_the_energy_eV": {"straining_the_slab": 0.73, "straining_the_adsorbate": 0.14, "joining_the_two_in_those_shapes": -1.52}, "rVV10's_term_within_the_whole_eV": -0.14, "bader_charges_e": {"net_on_the_adsorbate's_atoms": 0.1, "at_its_closest_bonds_before_and_after": {"adsorbate P (which had bonds to 3 H)": [1.52, 1.57], "surface Si (which had bonds to 4 O)": [3.31, 3.26]}}, "dipole_of_the_free_adsorbate_debye": 0.64, "shift_of_the_vacuum_level_on_adsorption_eV": -0.88, "vibrations": {"about": "Harmonic and unscaled. The slab is fixed but for atoms bonded to the adsorbate (unless 6.5 or more times as heavy as their partner), so some modes are partly the slab's. The zero-point change is with all of it fixed. The adsorbed list has only modes with over 12% of their kinetic energy on the adsorbate, so it may lack the P–Si stretching against the surface, in which mostly the slab's lighter atom moves. Modes against the surface are rough, and those under 100 cm⁻¹ aren't listed.", "free_per_cm": [2404, 2403, 2392, 1132, 1132, 1000], "adsorbed_per_cm": [2508, 2489, 2459, 1112, 1099, 982, 571, 500, 451, 424, 214, 151], "change_of_zero_point_energy_on_adsorption_eV": 0.1}, "other_relaxed_structures": [{"binding": "No atom of it is within bonding distance of the surface, and it has no ordinary hydrogen bond.", "energy_from_the_same_zero_eV": -0.34}], "structure": {"about": "In Å, from the slab's nearest atom, with z along the outward normal.", "cell_ang": [[12.048, 0.0, 0.0], [-0.184, 12.041, 0.0], [0.0, 0.0, 27.0]], "adsorbate": ["P 0.98 -0.47 2.09", "H 2.38 -0.35 2.09", "H 0.64 0.20 3.29", "H 0.82 -1.81 2.45"], "nearest_atoms_of_the_slab": ["Si 0.00 0.00 0.00", "O 1.00 -1.38 -0.41", "O -0.68 1.45 0.64", "O -1.50 -0.83 0.11", "O 0.99 0.98 -0.94", "Si 2.16 -1.85 -1.47", "O 2.90 -4.74 0.98", "O 3.18 -0.66 -1.90", "O 3.12 -3.03 -0.90", "O 5.31 -2.99 0.51"]}}, "orbital_levels_from_the_vacuum_eV": {"about": "A thin slab's edges differ from a thick crystal's, and may be those of either face. An empty level within 1.2 eV of the vacuum is left out.", "r²SCAN+rVV10": {"clean_slab_over_the_whole_zone": {"highest_filled": -8.0, "lowest_empty": -2.19}, "free_adsorbate": {"highest_filled": -6.95}, "with_the_adsorbate_on_the_mesh": {"highest_filled": -6.84, "lowest_empty": -1.38, "shares_of_those_on_the_adsorbate": [0.01, 0.13]}}, "HSE06": {"clean_slab_over_the_whole_zone": {"highest_filled": -8.93, "lowest_empty": -2.01}, "free_adsorbate": {"highest_filled": -7.51}, "with_the_adsorbate_on_the_mesh": {"highest_filled": -7.73, "lowest_empty": -1.31, "shares_of_those_on_the_adsorbate": [0.01, 0.27]}}}, "runs_below": "They are those on the slab with its adsorbate, and any that ran out of memory. The references' had like inputs, and are left out with their warnings. The first steps were stopped after six on purpose, which the DFT code can call a failure.", "run_times": ["search for poses with the learned potential PET-MAD-S 1.6.0 and D3 (99 atoms): 1,163 s on 16 vCPUs (AMD EPYC).", "r²SCAN+rVV10 first steps from several poses in the DFT code, 3 runs (99 atoms): 92 to 294 s each on 8 vCPUs (AMD EPYC).", "r²SCAN+rVV10 relaxation, 5 runs (99 atoms): 34 to 174 s each on 8 vCPUs (AMD EPYC, Intel Xeon).", "r²SCAN+rVV10 forces at displaced structures, for vibrations, in the DFT code (99 atoms): 826 s on 8 vCPUs (AMD EPYC).", "r²SCAN+rVV10 single point, 2 runs (99 atoms): 92 to 164 s each on 8 vCPUs (AMD EPYC).", "rev-vdW-DF2 and RPBE single points (99 atoms): 46 s on 8 vCPUs (Intel Xeon).", "HSE06 single point (99 atoms): 13 s on one H200.", "ωB97M-V single point (99 atoms): 18 s on one H200."]}